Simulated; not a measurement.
{"formula": "Ba2CaTe3", "space_group": "Fddd", "property": "Bader charges", "method": {"name": "r²SCAN+rVV10, with Bader's analysis of the density", "program": "our DFT code", "known_error": "In our tests on over 100 crystals, our DFT code's and VASP's mean charges of an element differed by 0.01 e in the median, and by about 0.3 e at most, in perchlorates, where our DFT code's match a calculation with all the electrons."}, "notes": ["A Bader charge is not an oxidation state: in a salt it's usually smaller, and in an alloy it also counts how the atoms share the space.", "Our own script averages the atoms' charges, and gives any maximum of the density on a bond between two like atoms of a non-metal or metalloid to those atoms.", "The values leave out spin–orbit coupling.", "The remaining notes are on the crystal's structure and ground state.", "The gap in r²SCAN+rVV10 is typically 20 to 30% too narrow, by our tests.", "With spin–orbit coupling a gap in r²SCAN+rVV10 is usually too narrow, so it needn't be nearer the real one than the gap without."], "caution": "The crystal's structure or ground state is in some doubt; see the notes after the results.", "values": {"mean_charges_e": {"Ba": 1.4, "Ca": 1.5, "Te": -1.43}, "mean_basin_volumes_Å3": {"Ba": 29.1, "Ca": 15.8, "Te": 53.9}}, "structure": {"origin_choice": 2, "cell": {"a": 9.608, "b": 13.616, "c": 28.826}, "sites": [["Ba", "16g", 0.125, 0.125, 0.0431], ["Ba", "16g", 0.125, 0.125, 0.3731], ["Ca", "16g", 0.125, 0.125, 0.5412], ["Te", "16e", 0.3948, 0.125, 0.125], ["Te", "32h", 0.1152, 0.3663, 0.7119]], "relaxed_in": "r²SCAN+rVV10", "starting_structure": "a calculated one from the Alexandria database"}, "ground_state": {"method": "r²SCAN+rVV10", "program": "our DFT code", "energy_above_hull_meV_per_atom": 32, "magnetic_order": "none"}, "notes_on_the_results": {"notes": ["The remaining notes are on the crystal's structure and ground state.", "Another structure of this formula, one from OQMD in space group P-3m1, lies 7 meV per atom below the crystal.", "The ground state's band edges weren't searched for again with spin–orbit coupling, so its gap with that may be too wide."]}, "run_times": {"this_property": ["Our DFT code, r²SCAN+rVV10 single point with Bader charges (24 atoms, 48 k-points): 28 s on 16 vCPUs (AMD EPYC)."]}}